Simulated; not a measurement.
{"formula": "Ba2TeS", "space_group": "R3m", "property": "band gap", "method": {"name": "HSE06, without phonons or spin–orbit coupling, but for the values that name the coupling", "program": "dft", "known_error": "In our tests on 150 semiconductors to which it gave 1 to 4 eV, HSE06 missed the measured gap by 0.3 eV on average, and was up to about 1 eV too narrow in ionic ones."}, "notes": ["The change that spin–orbit coupling makes to the gap is from HSE06 made self-consistent with it.", "In our tests on 16 gaps under 4 eV, HSE06 with the coupling was 0.2 eV narrower than measured on average, and it can be 1 eV narrower in an ionic crystal.", "Coordinates of k are in the reciprocal axes of the conventional cell."], "caution": "The crystal's structure or ground state is in some doubt; see the notes after the results.", "values": {"band_gap_eV": 2.42, "gap_type": "indirect", "valence_top_at": "zone-boundary point k = (0, 0, 1.5)", "conduction_bottom_at": "zone-boundary point k = (0, 0.5, 1)", "least_direct_gap_eV": 2.71, "least_direct_gap_at": "zone-boundary point k = (0, 0.5, 1)", "band_gap_with_spin_orbit_eV": 2.17, "least_direct_gap_with_spin_orbit_eV": 2.6}, "structure": {"cell": {"a": 4.629, "c": 24.288}, "sites": [["Ba", "3a", 0, 0, 0], ["Ba", "3a", 0, 0, 0.1828], ["Te", "3a", 0, 0, 0.4241], ["S", "3a", 0, 0, 0.5926]], "relaxed_in": "r²SCAN+rVV10", "starting_structure": "a calculated one from the Alexandria database"}, "ground_state": {"method": "r²SCAN+rVV10", "program": "dft", "energy_above_hull_meV_per_atom": 93, "band_gap_eV": 1.94, "band_gap_with_spin_orbit_eV": 1.72, "magnetic_order": "none"}, "notes_on_the_results": {"notes": ["The remaining notes are on the crystal's structure and ground state.", "Another structure of this formula, one from Alexandria in space group R-3m, lies 62 meV per atom below the crystal."]}, "run_times": {"this_property": ["HSE06 single point with band energies, 2 runs (4 atoms): 8 s (36 k-points, bands at 1 k-point) and 12 s (64 k-points, bands at 2 k-points) on 16 vCPUs (Intel Xeon).", "HSE06+SOC single point with band energies (4 atoms, 36 k-points, bands at 1 k-point): 34 s on 16 vCPUs (Intel Xeon).", "Together these used 14 vCPU-minutes."]}}